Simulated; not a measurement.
{"fragment": "CO", "formula": "CO", "covered_by": "O*, 10 in the cell, or 9.9 a nm²", "face": "Rh(111)", "about": "Part of a network of reactions for the thermal atomic layer deposition of Rh on itself. The slab was cut from the crystal at rev-vdW-DF2's lattice (a = 3.811 Å), and is 6.6 Å thick, with its lowest 50% of atoms held. In rev-vdW-DF2's tests of this slab with Cl, CO and an adatom, a finer k-mesh than the energies' moved an energy of adsorption by up to 0.01 eV (0.6%), a wider cell (where the site was the same) by 0.04 eV (2.1%), and more held layers by 0.06 eV (3.0%), where the percentages are of those energies' mean size. The clean slab has no moment in rev-vdW-DF2, but r²SCAN+rVV10 has a magnetic state that is 3 meV an atom lower, which isn't used.", "method": "Plane-wave PAW DFT in our DFT code. rev-vdW-DF2 made the structures and vibrations, from starts that learned potentials proposed, and r²SCAN+rVV10, optB88-vdW and RPBE are single points on those structures. optB88-vdW is close kin to rev-vdW-DF2, so their agreement shows little. RPBE has no dispersion, so it binds large fragments too weakly, to the slab and to each other. A star marks what is adsorbed. Energies are electronic, with no zero-point energy unless they say so. PET-MAD ran with D3 dispersion. The slab is Rh64, with its lowest 32 atoms held, in a cell of 1.01 nm² by 22.5 Å, with a dipole correction. Its k-mesh is 2×2 shifted for structures and 3×3 shifted for energies, which are extrapolated from a Gaussian smearing of 0.2 eV. Each energy had a search for lower electronic states. rev-vdW-DF2's also tested for a magnet, and the other methods have spin only where it found one. In a bond or a structure the slab's atoms are marked (s) and the layer's (l), and z is from the slab's highest atom under the layer alone. Atoms count as bonded within 1.22 times the sum of their covalent radii plus 0.1 Å, and hollows of different stacking aren't told apart. Wavenumbers are with the slab held still, so by the reduced mass the stretch of a bond to one of its atoms is too low, by up to about half where that atom is much the lighter. The layer is held still too, so the stretch of a heavy atom's bond to one of its light atoms can be several times too low. The layer's copies are spectators, and whatever the equation names is added to them. Every structure has that same count, which stay whole on the slab but are arranged anew, and its energy is taken against the layer alone, as its own search arranged it, which needn't be the lowest way. What is added can squeeze the spectators into the rest of a small cell, which can cost more than on a wide face at this coverage. Only a metal atom that is added, bare or in a complex, may bond to spectators, and not if one of its ligands is their like. Any other bond to one counts as another species, and so as another step. Whether such a layer would form, or last at a process's temperature, isn't tested here.", "the_layer_alone_in_rev-vdW-DF2": {"copies_by_their_bonds": {"O to 3 Rh": 10}}, "known_errors": ["Against 9 binding energies of H, O and small molecules on Ru, Rh and Ir, derived from measurements, the mean absolute error was 0.33 eV (29% of the mean size) in rev-vdW-DF2, 0.49 (43%) in r²SCAN+rVV10, 0.33 (29%) in optB88-vdW and 0.29 (25%) in RPBE. In rev-vdW-DF2, all of them were too strong. RPBE's error is mostly that of NH₃ and two alkanes, which it binds too weakly or not at all. In rev-vdW-DF2, 7 differences between them of over 0.2 eV (0.61 on average) were 25% off, and 100% had the right sign. So rev-vdW-DF2 missed our pass mark (0.2 eV and 25%, with differences under 50% off and 85% right in sign). Trends between faces are barely tested. No measured case had a halogen, a precursor or a large ligand, or was on Mo or a compound.", "That check is of clean faces. Among spectators only two values were checked, water's binding among O on Ru and CO's barrier to burning among O on Rh (with 0.44 of a layer, against the measured 0.5), and the mean absolute error was 0.18 eV (20% of the mean size) in rev-vdW-DF2, 0.33 (37%) in r²SCAN+rVV10, 0.18 (21%) in optB88-vdW and 0.27 (30%) in RPBE. These are too few for a pass.", "A lower arrangement may exist. A fragment that is no step's reactant has seldom had such a start.", "Of 161 random states and tops on covered faces, a search twice as long from another seed found one lower by over 0.1 eV for 29 (18%), by 1.12 eV at most, and only a higher one for 25. It found one for 1 of the 2 that had none.", "In 14 random cases with no spin in the narrower cells, VASP's r²SCAN+rVV10 gave the saddles' heights over their two ends within 0.008 eV of this program's on average (1.0% of their mean size), and 0.04 eV at worst."], "search": "The learned potential PET-MAD relaxed 56 starts, and then 32 changes to the lowest. Another learned potential relaxed the lowest again. DFT relaxed 5 of the proposed structures.", "reaction": "CO(g) → CO*", "its_energy_eV": {"covered": {"rev-vdW-DF2": -1.21, "r²SCAN+rVV10": -1.39, "optB88-vdW": -1.17, "RPBE": -0.72, "range": "0.67 eV, 60% of their mean size (0.22 eV without RPBE)", "signs": "agree"}, "clean": {"rev-vdW-DF2": -2.1, "r²SCAN+rVV10": -2.3, "optB88-vdW": -2.0, "RPBE": -1.58}}, "rise_from_the_clean_face_eV": {"rev-vdW-DF2": 0.89, "r²SCAN+rVV10": 0.91, "optB88-vdW": 0.83, "RPBE": 0.86, "range": "0.08 eV, 9% of their mean size (0.08 eV without RPBE)", "signs": "agree"}, "in_rev-vdW-DF2": {"bonded": "C to 1 Rh", "bonded_on_the_clean_face": "C to 3 Rh", "bonds_to_the_slab_Å": {"C1–Rh(s)": [1.86]}, "own_bonds_Å": {"C1–O2": 1.15}, "bader_charge_e": -0.02, "bader_charges_e": {"C1": 1.04, "O2": -1.05}, "work_function_eV": {"the_layer_alone": 6.58, "with_it": 6.53}, "wavenumbers_cm-1": "63 69 400 407 416 2035", "to_the_nearest_spectators_Å": ["C1–O(l) 3.08", "C1–O(l) 3.09", "C1–O(l) 3.10"], "structure_Å": "C1 0.00 0.00 1.78; O2 0.01 0.03 2.93; Rh(s) 0.00 -0.05 -0.08; O(l) 2.63 1.46 1.10; O(l) -2.64 1.48 1.14; O(l) -0.08 -3.03 1.13"}, "run_times": ["a search for a fragment's layers with the learned potential PET-MAD (84 atoms): 712 s on 16 vCPUs (AMD EPYC).", "anneals by molecular dynamics, and relaxations with a learned potential, and not DFT (74 atoms): 93 s on one shared H100.", "relaxations with a learned potential, and not DFT, 2 runs (74 to 76 atoms): 2 s each on one shared H100.", "rev-vdW-DF2 relaxation of a slab in our DFT code, 10 runs (74 to 76 atoms): 32 to 110 s each on 16 vCPUs (AMD EPYC, Intel Xeon).", "rev-vdW-DF2 single point on a slab in our DFT code, with a search for lower electronic states, 3 runs (74 to 76 atoms): 22 to 258 s each on 16 vCPUs (AMD EPYC).", "a search for a fragment's poses with the learned potential PET-MAD (66 atoms): 106 s on 16 vCPUs (AMD EPYC).", "a search for a fragment's poses among spectators with the learned potential PET-MAD (76 atoms): 100 s on 16 vCPUs (AMD EPYC).", "r²SCAN+rVV10 single point on a slab in our DFT code, with a search for lower electronic states, 2 runs (74 to 76 atoms): 106 to 231 s each on 16 vCPUs (AMD EPYC, Intel Xeon).", "optB88-vdW single point on a slab in our DFT code, with a search for lower electronic states, 2 runs (74 to 76 atoms): 42 to 52 s each on 16 vCPUs (AMD EPYC).", "RPBE single point on a slab in our DFT code, with a search for lower electronic states, 2 runs (74 to 76 atoms): 33 to 35 s each on 16 vCPUs (AMD EPYC).", "rev-vdW-DF2 force constants of an adsorbate by finite differences in our DFT code (76 atoms): 148 s on 16 vCPUs (AMD EPYC)."]}